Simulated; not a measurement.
{"formula": "Y5GeAs4", "space_group": "I4/m", "property": "plasma frequency and Fermi velocity", "method": {"name": "r²SCAN", "program": "The DFT code and BoltzTraP2 26.3.1", "known_error": "In our tests on 28 metals, its plasma frequencies missed the measured ones by 13% in the median and were mostly too high, most of all in the magnets Fe and FeSn, at 1.7 and 2.6 times the measured."}, "notes": ["BoltzTraP2 interpolated the bands from 125 irreducible k-points. The sums over the Fermi surface are at 300 K, without spin–orbit coupling. The plasma frequency is Drude's, unscreened. All electrons are taken to have one mean free path λ, which isn't calculated. Correlations that make electrons heavier are left out."], "structure": {"cell": {"a": 9.23, "c": 5.823}, "sites": [["Y", "2a", 0, 0, 0], ["Y", "8h", 0.1981, 0.3987, 0], ["Ge", "2b", 0, 0, 0.5], ["As", "8h", 0.0996, 0.6999, 0]], "relaxed_in": "r²SCAN", "starting_structure": "a calculated one from the Alexandria database"}, "values": {"plasma_frequency_eV": 2.82, "rms_fermi_velocity_1e5_m_per_s": 4.48, "resistivity_times_mean_free_path_1e-16_ohm_m2": 31.0, "lowest_plasma_frequency_eV": 2.58, "highest_plasma_frequency_eV": 3.26, "resistivity_times_mean_free_path_along_best_axis_1e-16_ohm_m2": 22.8, "resistivity_times_mean_free_path_along_worst_axis_1e-16_ohm_m2": 37.9}, "ground_state": {"method": "r²SCAN", "program": "dft", "energy_above_hull_meV_per_atom": 56, "magnetic_order": "none"}, "notes_on_the_results": {"notes": ["The plasma frequency is 2.58 eV in the ab plane and 3.26 along c, with a root mean square of 2.82. On their own k-mesh, these sums have 0.38 states per eV and atom at the Fermi level.", "The resistivity times λ is 37.9 × 10⁻¹⁶ Ω m² in the ab plane and 22.8 along c, with a harmonic mean of 31.0."]}, "run_times": {"this_property": ["r²SCAN single point with band energies (10 atoms, 180 k-points, bands at 50 k-points): 22 s on 4 vCPUs (AMD EPYC).", "r²SCAN single point with band energies, 2 runs (10 atoms, 180 k-points): 12 s (bands at 125 k-points) and 22 s (bands at 320 k-points) on 16 vCPUs (AMD EPYC).", "BoltzTraP2, band interpolation and Boltzmann transport, 2 runs (10 atoms, 4 bands): 3 s (50 irreducible k-points) and 3 s (125 irreducible k-points) on 4 vCPUs (Intel Xeon).", "Together these used 11 vCPU-minutes."]}}